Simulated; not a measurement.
{"formula": "Cr2CoIr", "space_group": "I4/mmm", "property": "electric field gradients and quadrupole couplings", "method": {"name": "r²SCAN", "program": "dft", "known_error": "These runs use the DFT code's usual PAW data, as the ground state did."}, "notes": ["The gradients are for atoms at rest. Vzz is the tensor's principal value of largest size. A coupling is the size of eQVzz/h, for the isotope's tabulated quadrupole moment Q (Stone, IAEA, INDC(NDS)-0833, 2021).", "Spin–orbit coupling is left out, which can move the gradients at and beside Ir. In our tests it moved some heavy elements' by next to nothing, and Bi's in Bi₂Se₃ by over half.", "The gradients are those of the magnetic state, whose order, uneven filling of the orbitals or slight distortion can give a site a gradient or an asymmetry that the structure's symmetry forbids. Where it makes a site's atoms differ, the largest is given. An NQR line leaves out the hyperfine field of that order, which would split it.", "The remaining notes are on the crystal's structure and ground state.", "r²SCAN puts the magnetic metals Cr, Fe and Co too low in energy beside many of their compounds, so one that has been made can seem unstable, most of all where that element is among its competing phases.", "r²SCAN can give a metal moments that are too large, or that the real one lacks, and can choose the wrong order.", "r²SCAN's large moments on Cr made several metals' volumes over 5% too large in our tests."], "caution": "Some of these results are doubtful; see the notes after them.", "structure": {"cell": {"a": 3.652, "c": 7.689}, "sites": [["Cr", "4d", 0, 0.5, 0.25], ["Co", "2a", 0, 0, 0], ["Ir", "2b", 0, 0, 0.5]], "relaxed_in": "r²SCAN", "starting_structure": "a calculated one from the Alexandria database"}, "values": {"sites": {"Cr": {"Vzz_1e21_V_per_m2": -1.71, "asymmetry": 0.27, "isotope": "53Cr", "quadrupole_coupling_size_MHz": 6.19, "highest_NQR_line_MHz": 3.13}, "Co": {"Vzz_1e21_V_per_m2": -4.15, "asymmetry": 0.67, "isotope": "59Co", "quadrupole_coupling_size_MHz": 42.1, "highest_NQR_line_MHz": 8.59}, "Ir": {"Vzz_1e21_V_per_m2": 6.5, "asymmetry": 0.39, "Vzz_axis": "at right angles to c", "isotope": "191Ir", "quadrupole_coupling_size_MHz": 128, "highest_NQR_line_MHz": 65.7}}}, "ground_state": {"method": "r²SCAN", "program": "dft", "energy_above_hull_meV_per_atom": 102, "magnetic_order": "antiferromagnetic"}, "notes_on_the_results": {"notes": ["By Löwdin's projections in the DFT code, Ir's d orbitals hold 8.02 electrons, and dxy + dx²−y² − (dxz + dyz)/2 − dz² is 0.00, with z along the axis of Vzz. These counts move charge from anions to cations, so they compare only between sites with like neighbours, and to about 0.03 electron. A positive imbalance makes Vzz more positive, but uneven p orbitals, which aren't counted, often outweigh it.", "The gradient at Ir is less sure than the known error says.", "At Cr and Co, a coarser mesh of k-points may change the gradient by up to a quarter, or by 0.04 × 10²¹ V/m² where it is small.", "The remaining notes are on the crystal's structure and ground state.", "In its magnetic order, a distortion strains the crystal by up to 2.2% and shifts atoms by up to 0.02 Å, which is averaged out in the structure that is given."]}, "run_times": {"this_property": ["r²SCAN single point with electric field gradients (8 atoms, 3,808 k-points, spin-polarised): 94 s on 16 vCPUs (Intel Xeon).", "r²SCAN single point with electric field gradients on a coarser k-mesh as a check (8 atoms, 1,890 k-points, spin-polarised): 54 s on 16 vCPUs (Intel Xeon).", "r²SCAN single point (8 atoms, 880 k-points, spin-polarised): 54 s on 16 vCPUs (AMD EPYC).", "Together these used 54 vCPU-minutes."]}}